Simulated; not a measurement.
{"formula": "BaAs3", "space_group": "C2/m", "property": "dilute substitutional solute", "of": {"solute": "Sc"}, "method": {"name": "r²SCAN+rVV10 supercell, relaxed in a fixed cell and corrected for its strain", "program": "dft", "known_error": "In pure non-magnetic metals, plain r²SCAN missed 22 measured heats of solution by 0.13 eV on average and up to 0.5, 32 changes of volume by 0.6 Å³ and up to 3.8, with transition metals' the worst, and 18 bindings with a vacancy by 0.07 eV and up to 0.2, and all three heats at saturation were 0.3 to 0.7 eV too high; no compound was checked."}, "notes": ["One atom of Sc took the place of one of Ba or As in a supercell of 48 atoms that repeats every 10.2 Å, and the atoms were relaxed in the fixed cell. Each of three unlike sites was calculated.", "An element's sites are numbered in the order in which the structure lists them."], "caution": "The crystal's structure or ground state is in some doubt; see the notes after the results.", "structure": {"cell": {"a": 10.164, "b": 7.783, "c": 6.046, "beta": 113.39}, "sites": [["Ba", "4i", 0.1634, 0, 0.3371], ["As", "4i", 0.4953, 0, 0.2027], ["As", "8j", 0.1391, 0.2348, 0.8173]], "relaxed_in": "r²SCAN+rVV10", "starting_structure": "a calculated one from the Materials Project"}, "values": {"replaces": "Ba", "heat_of_solution_from_its_element_eV": -1.09, "chemical_potential_of_the_replaced_atom_for_that_heat_from_its_element_eV": -3.07, "heat_of_solution_at_saturation_eV": 2.1, "change_of_volume_Å3_per_solute_atom": -16.0}, "ground_state": {"method": "r²SCAN+rVV10", "program": "dft", "energy_above_hull_meV_per_atom": 0, "magnetic_order": "none"}, "notes_on_the_results": {"notes": ["Its heat of solution on Ba is −1.09 eV, counted from hcp Sc (space group P6_3/mmc, ferromagnetic in r²SCAN+rVV10, unlike the real metal; the moments lower that metal by about 40 meV per Sc atom), so dissolving it gives off heat. That is for the growth of the host that favours the solute most, with a chemical potential, counted from the element at 0 K, of −3.07 eV for Ba, in equilibrium with solid Ba₃As₁₄ from the Materials Project. The heat would be −0.64 eV on As1 and 0.33 eV on As2, in the growth that favours each. So those differences needn't be site preferences. The Sc prefers the site of Ba to that of As1 by 0.61 eV where the host is grown poorest in Ba, and the site of As1 to that of Ba by 0.05 eV where it is poorest in As. At saturation the heat on Ba is 2.10 eV, with chemical potentials, counted from the elements at 0 K, of −3.19 eV for Sc and −3.07 eV for Ba, in equilibrium with solid Ba₃As₁₄ from the Materials Project and solid ScAs from the Materials Project. The higher the heat at saturation, the less dissolves.", "With the Sc on Ba, relaxing moves the nearest atoms: 10 As by 0.02 to 0.31 Å inwards. The Sc ends 0.90 Å off the site, and as nearest neighbours has 6 As at 2.81 to 3.06 Å. By the cell's stress and the host's bulk modulus, each atom of Sc would shrink the crystal by 16.0 Å³, or 58% of a mean atom's volume. For the fixed cell's strain, 0.02 eV has been taken off its energy there. The Sc has next to no moment.", "On As1 the Sc would change the volume by +7.0 Å³, ends 0.60 Å off the site, and has 4 As at 2.59 to 2.98 Å. On As2 it would change the volume by +9.1 Å³, ends 1.11 Å off the site, and has 5 As at 2.54 to 3.03 Å.", "No site between the atoms was calculated. Each cell was relaxed again after the Sc had been pushed 0.3 Å off its place, so that no symmetry could hold it. That gained no more than 0.02 eV. A lower form may still have been missed. Zero-point motion and the entropy of vibrations are left out.", "The remaining notes are on the crystal's structure and ground state.", "Learned potentials relaxed some other structures of this formula and put them higher, and DFT didn't calculate them, so one may still be lower."]}, "run_times": {"this_property": ["Choice of a supercell: 2 s on 16 vCPUs (Intel Xeon).", "r²SCAN+rVV10 single point, 9 runs: from 13 s (8 atoms, 720 k-points) to 4.2 min (48 atoms, 120 k-points) on 16 vCPUs (AMD EPYC), summing to 14 min.", "r²SCAN+rVV10 relaxation in a fixed cell, 9 runs (48 atoms, 20 k-points): from 57 s (6 steps) to 2.8 min (12 steps) on 16 vCPUs (AMD EPYC), summing to 15 min.", "Together these used 7.8 vCPU-hours.", "Its runs, timed or not, include those on the perfect crystal, but not any shared ones behind its elements' energies and its competing phases."]}}